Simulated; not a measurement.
{"formula": "LiTlZrBr6", "space_group": "P-31c", "property": "spin–orbit splittings at the band edges", "method": {"name": "r²SCAN with spin–orbit coupling", "program": "dft", "known_error": "In our tests on 11 semiconductors with no atom heavier than tellurium, r²SCAN's split-off energies were typically 5% under the measured ones (in Carrier and Wei, arXiv:cond-mat/0403409), while its gaps are usually too narrow, and its spin splittings have had only one test against measurement (Sakano et al., arXiv:1205.3005)."}, "notes": ["The bands, and so the gap, were made self-consistent with spin–orbit coupling, with no atom moved.", "The crystal has an inversion, which with time reversal keeps every level twofold, so no band's spins are split.", "The remaining notes are on the crystal's structure and ground state.", "The gap of a halide in r²SCAN+rVV10 is typically 25 to 35% too narrow, by our tests."], "values": {"r²SCAN_gap_without_the_coupling_eV": 2.4, "r²SCAN_gap_with_the_coupling_eV": 2.34, "valence_top_at": "Γ", "conduction_bottom_at": "M", "valence_spin_splitting_meV": 0, "valence_spin_splitting_coefficient_α_eV_Å": 0, "conduction_spin_splitting_meV": 0, "conduction_spin_splitting_coefficient_α_eV_Å": 0}, "structure": {"cell": {"a": 6.957, "c": 13.778}, "sites": [["Li", "2c", "1/3", "2/3", 0.25], ["Tl", "2b", 0, 0, 0], ["Zr", "2d", "2/3", "1/3", 0.25], ["Br", "12i", 0.0083, 0.3797, 0.6385]], "relaxed_in": "r²SCAN+rVV10", "starting_structure": "a calculated one from the Alexandria database"}, "ground_state": {"method": "r²SCAN+rVV10", "program": "dft", "energy_above_hull_meV_per_atom": 41, "magnetic_order": "none"}, "notes_on_the_results": {"notes": ["Without the coupling, neither edge is a threefold level that lies clear of the other bands, so no split-off energy is given."]}, "run_times": {"this_property": ["r²SCAN single point, 2 runs (18 atoms): 12 s (32 k-points) and 17 s (75 k-points) on 4 vCPUs (Intel Xeon).", "r²SCAN single point with band energies (18 atoms, 32 k-points, bands at 29 k-points): 11 s on 16 vCPUs (Intel Xeon).", "r²SCAN single point with band energies (18 atoms, 32 k-points, bands at 9 k-points): 11 s on 4 vCPUs (Intel Xeon).", "r²SCAN+SOC single point with band energies (18 atoms, 32 k-points, with a search for the band edges over many further k-points): 13 s on 16 vCPUs (Intel Xeon).", "Together these used 9.1 vCPU-minutes."]}}